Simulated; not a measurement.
{"formula": "C18H14Cl2PdSe2", "space_group": "P-1", "property": "relaxed structure and formation energy", "method": {"name": "r²SCAN+rVV10", "program": "dft", "known_error": "On molecular and organic crystals with hydrogen in our tests, none with a Hubbard U, it put 14 formation energies 0.1 eV per atom below their measured enthalpies, and made volumes 5% too small, on average. Its competing phases and elements may have used any of our builds. Put on one zero, their energies agreed within 0.13 meV per atom in nine of ten, but about one magnetic run in fifty ended in another state."}, "notes": ["The hull is built from a list of measured and predicted phases of these elements, in the same method. Most of those were relaxed by a learned potential and then loosely by DFT, which in a few left the potential's cell as it was.", "In our tests the cohesive energies of 22 transition metals missed by 0.4 eV per atom on average, and a compound carries its elements' errors in proportion.", "The formation energy leaves out zero-point energy, which matters with so much hydrogen.", "The cohesive energy is relative to free atoms, and not to free molecules.", "An organic compound can lie far above the hull and still keep, since its bonds change only over high barriers.", "The groups are judged by their atoms' distances, and leave out bonds to metals.", "A label such as C1 counts that element's sites, in the structure's order.", "Our list of phases has no other structure of this formula, so none was compared.", "In a crystal of molecules, the gap in r²SCAN+rVV10 was typically 35 to 45% narrower than by G₀W₀ in our tests."], "values": {"formation_energy_eV_per_atom": -0.022, "energy_above_hull_meV_per_atom": 177, "cohesive_energy_eV_per_atom": 4.99, "band_gap_eV": 2.02, "gap_is_direct": true, "least_direct_gap_eV": 2.02, "density_g_per_cm3": 2.24, "volume_Å3_per_atom": 11.31, "magnetic_order": "none", "covalent_groups_of_non_metals_per_formula_unit": {"C18H14Se2": 1}, "dimensions_of_bonding": 0, "is_polar": false, "nearest_neighbours_Å": {"C–H": 1.08, "C–C": 1.38, "C–Se": 1.93, "Pd–Cl": 2.34}, "neighbours": {"Pd": "2 Cl at 2.34 and 2.36 Å and 2 Se at 2.38 Å [PdCl₂Se₂ square]", "C1, C2, C4, C6, C8, C9, C10, C11, C12, C13, C14, C15, C16 and C17": "1 H at 1.08 to 1.09 Å and 2 C at 1.39 Å (C–C–C 119 to 120°)", "C3, C5, C7 and C18": "2 C at 1.38 to 1.39 Å (120 to 121° apart) and 1 Se at 1.93 to 1.95 Å", "H1, H2, H3, H4, H5, H6, H7, H8, H9, H10, H11, H12, H13 and H14": "1 C at 1.08 to 1.09 Å", "Se1 and Se2": "2 C at 1.93 to 1.95 Å (97 to 98° apart) and 1 Pd at 2.38 Å", "Cl1 and Cl2": "1 Pd at 2.34 to 2.36 Å"}, "shortest_distances_of_other_pairs_Å": {"Pd–Pd": 3.21}, "lowest_mixture_of_other_formulas": [{"formula": "CH4", "space_group": "I-43m", "share_of_atoms": 0.405, "formation_energy_eV_per_atom": -0.258, "structure_is_from": "the Materials Project"}, {"formula": "C", "share_of_atoms": 0.405}, {"formula": "HCl", "space_group": "Cmc2_1", "share_of_atoms": 0.108, "formation_energy_eV_per_atom": -0.632, "structure_is_from": "the Materials Project"}, {"formula": "PdSe2", "space_group": "P-3m1", "share_of_atoms": 0.081, "formation_energy_eV_per_atom": -0.323, "structure_is_by_analogy": true}], "energy_above_that_mixture_meV_per_atom": 177}, "structure": {"cell": {"a": 8.591, "b": 10.301, "c": 11.001, "alpha": 63.58, "beta": 78.33, "gamma": 74.63}, "sites": [["Pd", "2i", 0.144, 0.3622, 0.005], ["C", "2i", 0.0348, 0.2859, 0.4642], ["C", "2i", 0.0963, 0.3326, 0.5423], ["C", "2i", 0.1074, 0.3093, 0.3332], ["C", "2i", 0.1506, 0.9564, 0.2212], ["C", "2i", 0.1679, 0.0459, 0.2803], ["C", "2i", 0.2292, 0.4012, 0.49], ["C", "2i", 0.2382, 0.3795, 0.2802], ["C", "2i", 0.2526, 0.8183, 0.2529], ["C", "2i", 0.2712, 0.0188, 0.808], ["C", "2i", 0.2837, -0.0013, 0.371], ["C", "2i", 0.2917, 0.9388, 0.7303], ["C", "2i", 0.3003, 0.426, 0.3581], ["C", "2i", 0.3699, 0.7704, 0.3424], ["C", "2i", 0.3627, 0.9658, 0.9169], ["C", "2i", 0.385, 0.8605, 0.4013], ["C", "2i", 0.4058, 0.8073, 0.7591], ["C", "2i", 0.4782, 0.8354, 0.9466], ["C", "2i", 0.4992, 0.2409, 0.1348], ["H", "2i", 0.0699, 0.7661, 0.4961], ["H", "2i", 0.0382, 0.319, 0.6433], ["H", "2i", 0.0622, 0.9951, 0.1484], ["H", "2i", 0.1831, 0.1213, 0.7863], ["H", "2i", 0.2179, 0.9782, 0.6469], ["H", "2i", 0.2403, 0.7497, 0.2053], ["H", "2i", 0.274, 0.4384, 0.5519], ["H", "2i", 0.2988, 0.0693, 0.4151], ["H", "2i", 0.3438, 0.0262, 0.9796], ["H", "2i", 0.4025, 0.4815, 0.3153], ["H", "2i", 0.4184, 0.7436, 0.7004], ["H", "2i", 0.4522, 0.6645, 0.3637], ["H", "2i", 0.4787, 0.8252, 0.4685], ["H", "2i", 0.4506, 0.2066, 0.968], ["Se", "2i", 0.0228, 0.2391, 0.2292], ["Se", "2i", 0.3327, 0.4213, 0.095], ["Cl", "2i", 0.0319, 0.7158, 0.0739], ["Cl", "2i", 0.2819, 0.4703, 0.7866]], "relaxed_in": "r²SCAN+rVV10", "before_relaxation": {"source": "a measured one from the Crystallography Open Database", "space_group": "P-1", "cell": {"a": 8.701, "b": 10.487, "c": 10.978, "alpha": 64.11, "beta": 78.48, "gamma": 74.27}, "sites": [["Pd", "2i", 0.1469, 0.3631, 0.0037], ["C", "2i", 0.0435, 0.2886, 0.4645], ["C", "2i", 0.1045, 0.3353, 0.5419], ["C", "2i", 0.1132, 0.3123, 0.3324], ["C", "2i", 0.1474, 0.9656, 0.2188], ["C", "2i", 0.1685, 0.0528, 0.2776], ["C", "2i", 0.2332, 0.4048, 0.4882], ["C", "2i", 0.2402, 0.3825, 0.2787], ["C", "2i", 0.2451, 0.8283, 0.2501], ["C", "2i", 0.2721, 0.0099, 0.8086], ["C", "2i", 0.2849, 0.004, 0.3677], ["C", "2i", 0.2912, 0.928, 0.7336], ["C", "2i", 0.3009, 0.4297, 0.3562], ["C", "2i", 0.3626, 0.7794, 0.3387], ["C", "2i", 0.3649, 0.9618, 0.9151], ["C", "2i", 0.382, 0.8668, 0.3974], ["C", "2i", 0.4052, 0.799, 0.7631], ["C", "2i", 0.4806, 0.8337, 0.9456], ["C", "2i", 0.4984, 0.2447, 0.1329], ["H", "2i", 0.047, 0.76, 0.498], ["H", "2i", 0.057, 0.326, 0.624], ["H", "2i", 0.074, 0.998, 0.157], ["H", "2i", 0.198, 0.097, 0.789], ["H", "2i", 0.225, 0.958, 0.665], ["H", "2i", 0.232, 0.776, 0.207], ["H", "2i", 0.274, 0.434, 0.538], ["H", "2i", 0.299, 0.064, 0.4087], ["H", "2i", 0.348, 0.019, 0.967], ["H", "2i", 0.388, 0.48, 0.319], ["H", "2i", 0.412, 0.746, 0.713], ["H", "2i", 0.428, 0.685, 0.358], ["H", "2i", 0.46, 0.835, 0.458], ["H", "2i", 0.461, 0.197, 0.984], ["Se", "2i", 0.028, 0.2445, 0.2273], ["Se", "2i", 0.3326, 0.4221, 0.0933], ["Cl", "2i", 0.0281, 0.7109, 0.075], ["Cl", "2i", 0.2807, 0.4691, 0.7878]]}}, "measured": ["Measured at 103 K: a = 8.701 Å, b = 10.487 Å, c = 10.978 Å, α = 64.11°, β = 78.48° and γ = 74.27° (Acta Crystallographica E, 2007; COD 2215622). The relaxed volume is 3.1% smaller. In the measured cell, the relaxed fractional coordinates put every atom but H within 0.11 Å of its measured place, and every H within 0.28 Å. A measured place of H is often rough, above all where it was found with X-rays, which hardly see H and put it too near the atom that it is bonded to."], "notes_on_the_results": {"notes": ["DFT reaches this structure both by itself and after a learned potential has taken the relaxation's first steps. No distortion of lower symmetry was looked for, except any that an order of spins or orbitals brings, so the crystal may be unstable against one.", "The strongest bonds, judged by their lengths, form separate PdC₁₈H₁₄Se₂Cl₂ groups, and the shortest contact between those is H–H at 2.18 Å. Between atoms other than H it is C–C at 3.20 Å.", "The formation energy is relative to fcc Pd (ferromagnetic in r²SCAN+rVV10, unlike the real metal; the moments lower that metal by about 10 meV per Pd atom), graphite, H₂ molecules, trigonal Se and Cl₂ molecules.", "The PdSe₂ in the mixture lies 9 meV per atom below a measured form, which is in space group Pbca (COD 1539273).", "No moments survive from a start with parallel spins.", "The band gap is direct, at the zone-boundary point k = (0, 0.5, 0). The conduction bands are as low at Γ, to within 0.01 eV. Here k is in the reciprocal axes of the conventional cell."]}, "run_times": {"relaxation_and_ground_state": ["The learned potential PET-MAD, first guess at the structure, which DFT may not use (74 atoms): 82 s on 4 vCPUs (AMD EPYC).", "r²SCAN+rVV10 single point, 2 runs (74 atoms, 12 k-points, spin-polarised): 23 to 25 s each on 16 vCPUs (Intel Xeon).", "r²SCAN+rVV10 relaxation, 4 runs (74 atoms): from 24 s (12 k-points, 2 steps) to 90 s (12 k-points, 13 steps) on 16 vCPUs (Intel Xeon), summing to 3.2 min.", "r²SCAN+rVV10 single point with band energies, 2 runs (74 atoms, 12 k-points): 24 s (bands at 15 k-points) and 42 s (bands at 36 k-points) on 16 vCPUs (Intel Xeon).", "Together these used 88 vCPU-minutes."]}}